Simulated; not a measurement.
{"series": "ZrO2 with n Mg on cation sites and n anion vacancies, in a cell of 32 formula units, as a (001) film at 0% strain", "what_changes": "the number n", "about": "These values are gathered from the members' own records, and the series may have further members that aren't given here. A pair of members is compared in the methods that have both. The methods disagree on it if two put it in opposite orders, each by more than any stated margin, and it's otherwise too close to tell if one is within that margin. Signs are counted likewise. A percentage is null where the mean size is within the margin. Agreement between methods doesn't show that they're right.", "quantities": [{"quantity": "the monoclinic (P2₁/c) phase's energy over that of the polar phase in the film's named orientation, in meV per formula unit", "methods_and_checks": ["DFT, from structures that the learned potential PET-MAD proposed. Each semilocal functional has its own relaxations, and any other method is a single point on those of r²SCAN+rVV10. A film is a bulk cell, strained from its own composition's stress-free polar phase. This phase takes its lowest orientation on that plane in r²SCAN+rVV10, while the polar one that it's set against isn't turned. The other methods mostly keep that orientation, which needn't be their lowest. The nearest checks against measurements follow, for r²SCAN+rVV10. The tetragonal phase's energy over the monoclinic's at 0 K, against the heats of that change in hot HfO2 and ZrO2: 28% too high on 2 values (mark 30%); the change is 98% off. This missed our marks. Whether the dopants with which one lab found a high remanent polarisation (Y, La, Sr, Ba, Nd, Sm and Er) favour polar over monoclinic HfO2, at 6.25%, more than those with a low one (Al, Ga, In, Mg, Co and Ni): 42 of 42 pairs go the right way. This met our marks. The order within either group wasn't tested. Which way HfO2's phases move with more Y, Sr, Ba, Mg or Ce, against experiment: 5 of 6 go the right way. This met our marks. The wrong one is Mg's."], "members": [{"member": "n = 0 (Zr32O64)", "r²SCAN+rVV10": -30.3, "r²SCAN": -43.7, "PBEsol": -47.5, "LDA": -35.6, "HSE06": -52.7, "RPA@r²SCAN": -34.1}, {"member": "n = 1 (Zr31MgO63)", "r²SCAN+rVV10": -28.0, "PBEsol": -44.7, "LDA": -32.7, "HSE06": -51.5}, {"member": "n = 2 (Zr30Mg2O62)", "note": "The polar phase isn't kept in LDA. Its own record lists a doubt. The cell that is listed as the polar phase is strongly distorted, and lies 27% of the way to the tetragonal phase.", "r²SCAN": -44.3, "PBEsol": -46.8, "HSE06": -56.4}]}, {"quantity": "the tetragonal (P4₂/nmc) phase's energy over that of the polar phase in the film's named orientation, in meV per formula unit", "methods_and_checks": ["DFT, from structures that the learned potential PET-MAD proposed. Each semilocal functional has its own relaxations, and any other method is a single point on those of r²SCAN+rVV10. A film is a bulk cell, strained from its own composition's stress-free polar phase. This phase takes its lowest orientation on that plane in r²SCAN+rVV10, while the polar one that it's set against isn't turned. The other methods mostly keep that orientation, which needn't be their lowest. The nearest checks against measurements follow, for r²SCAN+rVV10. The tetragonal phase's energy over the monoclinic's at 0 K, against the heats of that change in hot HfO2 and ZrO2: 28% too high on 2 values (mark 30%); the change is 98% off. This missed our marks. Whether the dopants with which one lab found a high remanent polarisation (Y, La, Sr, Ba, Nd, Sm and Er) favour polar over monoclinic HfO2, at 6.25%, more than those with a low one (Al, Ga, In, Mg, Co and Ni): 42 of 42 pairs go the right way. This met our marks. The order within either group wasn't tested. Which way HfO2's phases move with more Y, Sr, Ba, Mg or Ce, against experiment: 5 of 6 go the right way. This met our marks. The wrong one is Mg's."], "members": [{"member": "n = 0 (Zr32O64)", "r²SCAN+rVV10": 32.5, "r²SCAN": 34.5, "PBEsol": 32.9, "LDA": 22.7, "HSE06": 37.0, "RPA@r²SCAN": 35.2}, {"member": "n = 1 (Zr31MgO63)", "r²SCAN+rVV10": 22.3, "r²SCAN": 25.7, "PBEsol": 23.0, "LDA": 11.1, "HSE06": 27.8}, {"member": "n = 2 (Zr30Mg2O62)", "note": "The polar phase isn't kept in LDA. Its own record lists a doubt. The cell that is listed as the polar phase is strongly distorted, and lies 27% of the way to the tetragonal phase.", "r²SCAN": -3.7, "PBEsol": -7.5, "HSE06": -3.5}]}, {"quantity": "the best-oriented polar phase's energy over that of the polar phase in the film's named orientation, in meV per formula unit", "methods_and_checks": ["DFT, from structures that the learned potential PET-MAD proposed. Each semilocal functional has its own relaxations, and any other method is a single point on those of r²SCAN+rVV10. A film is a bulk cell, strained from its own composition's stress-free polar phase. This phase takes its lowest orientation on that plane in r²SCAN+rVV10, while the polar one that it's set against isn't turned. The other methods mostly keep that orientation, which needn't be their lowest. The nearest checks against measurements follow, for r²SCAN+rVV10. The tetragonal phase's energy over the monoclinic's at 0 K, against the heats of that change in hot HfO2 and ZrO2: 28% too high on 2 values (mark 30%); the change is 98% off. This missed our marks. Whether the dopants with which one lab found a high remanent polarisation (Y, La, Sr, Ba, Nd, Sm and Er) favour polar over monoclinic HfO2, at 6.25%, more than those with a low one (Al, Ga, In, Mg, Co and Ni): 42 of 42 pairs go the right way. This met our marks. The order within either group wasn't tested. Which way HfO2's phases move with more Y, Sr, Ba, Mg or Ce, against experiment: 5 of 6 go the right way. This met our marks. The wrong one is Mg's."], "members": [{"member": "n = 0 (Zr32O64)", "r²SCAN+rVV10": 0.0, "r²SCAN": 0.0, "PBEsol": 0.0, "LDA": 0.0, "HSE06": 0.0, "RPA@r²SCAN": 0.0}, {"member": "n = 1 (Zr31MgO63)", "r²SCAN+rVV10": 0.0, "r²SCAN": 0.0, "PBEsol": 0.0, "LDA": 0.0, "HSE06": 0.0}, {"member": "n = 2 (Zr30Mg2O62)", "note": "The polar phase isn't kept in LDA. Its own record lists a doubt. The cell that is listed as the polar phase is strongly distorted, and lies 27% of the way to the tetragonal phase. The cell that is listed as the best-oriented polar phase is strongly distorted, and lies 31% of the way to the tetragonal phase.", "PBEsol": -2.1, "HSE06": -2.7}]}, {"quantity": "the polar phase's gap, in eV", "methods_and_checks": ["DFT, from structures that the learned potential PET-MAD proposed. Each semilocal functional has its own relaxations, and any other method is a single point on those of r²SCAN+rVV10. A film is a bulk cell, strained from its own composition's stress-free polar phase. The gap counts a defect's level. The nearest checks against measurements follow. The HSE06 gap, against a film of Hf0.5Zr0.5O2: 6% too high on 1 value (mark 10%). This met our marks."], "members": [{"member": "n = 0 (Zr32O64)", "r²SCAN+rVV10": 4.4, "r²SCAN": 4.4, "PBEsol": 3.87, "LDA": 3.9, "HSE06": 5.52, "G₀W₀@r²SCAN": 5.76}, {"member": "n = 1 (Zr31MgO63)", "r²SCAN+rVV10": 4.0, "r²SCAN": 4.06, "PBEsol": 3.59, "LDA": 3.56, "HSE06": 5.14}, {"member": "n = 2 (Zr30Mg2O62)", "note": "The polar phase isn't kept in LDA. Its own record lists a doubt. The cell that is listed as the polar phase is strongly distorted, and lies 27% of the way to the tetragonal phase.", "r²SCAN+rVV10": 4.29, "r²SCAN": 4.23, "PBEsol": 3.71, "HSE06": 5.39}], "agreement": {"margin": 0.03, "all methods": {"on_each_member's_sign": {"agree": 3, "disagree": 0}, "on_each_pair's_order": {"agree": 3, "disagree": 0}}, "r²SCAN against r²SCAN+rVV10": {"on_each_member's_sign": {"agree": 3, "disagree": 0}, "on_each_pair's_order": {"agree": 3, "disagree": 0}, "mean_difference": 0.0, "mean_absolute_difference_as_percent_of_the_mean_size": 0.9, "mean_absolute_difference_in_changes_between_members_as_percent_of_their_mean_size": 30.0}, "PBEsol against r²SCAN+rVV10": {"on_each_member's_sign": {"agree": 3, "disagree": 0}, "on_each_pair's_order": {"agree": 3, "disagree": 0}, "mean_difference": -0.507, "mean_absolute_difference_as_percent_of_the_mean_size": 12.0, "mean_absolute_difference_in_changes_between_members_as_percent_of_their_mean_size": 42.5}, "HSE06 against r²SCAN+rVV10": {"on_each_member's_sign": {"agree": 3, "disagree": 0}, "on_each_pair's_order": {"agree": 3, "disagree": 0}, "mean_difference": 1.12, "mean_absolute_difference_as_percent_of_the_mean_size": 26.5, "mean_absolute_difference_in_changes_between_members_as_percent_of_their_mean_size": 10.0}, "LDA against r²SCAN+rVV10": {"on_each_member's_sign": {"agree": 2, "disagree": 0}, "on_each_pair's_order": {"agree": 1, "disagree": 0}, "mean_difference": -0.47, "mean_absolute_difference_as_percent_of_the_mean_size": 11.2, "mean_absolute_difference_in_changes_between_members_as_percent_of_their_mean_size": 15.0}}}, {"quantity": "the barrier to uniform reversal by the tetragonal structure, in meV per formula unit", "methods_and_checks": ["DFT, from structures that the learned potential PET-MAD proposed. Each semilocal functional has its own relaxations, and any other method is a single point on those of r²SCAN+rVV10. A film is a bulk cell, strained from its own composition's stress-free polar phase. A barrier is its top over the starting state, so it leaves out the larger climb from any lower structure on the way. Barriers have no measured values. The nearest checks against measurements follow, for r²SCAN+rVV10. The steepest slope of a uniform reversal's energy against its polarisation, on the route where it's least, against the coercive fields along c of (111) HfO2 films with Ce, Y or Zr: 7.7 times as large on 5 values (mark 50%). This missed our marks. Films switch by nuclei and moving walls."], "members": [{"member": "n = 0 (Zr32O64)", "r²SCAN+rVV10": 44.1, "r²SCAN": 42.4, "PBEsol": 43.7, "LDA": 42.1, "HSE06": 42.5, "RPA@r²SCAN": 48.1}, {"member": "n = 1 (Zr31MgO63)", "r²SCAN+rVV10": 32.5, "r²SCAN": 32.4, "PBEsol": 32.1, "LDA": 28.5, "HSE06": 32.2}, {"member": "n = 2 (Zr30Mg2O62)", "note": "The polar phase isn't kept in LDA. Its own record lists a doubt. The cell that is listed as the polar phase is strongly distorted, and lies 27% of the way to the tetragonal phase. The free path reaches the same state as the route by the tetragonal structure over a lower top whose rows are also in step, so that band's barrier may be only an upper bound. The rest of the free path needn't be uniform, though. In PBEsol the band by the tetragonal structure settled on another way than in r²SCAN+rVV10, so its top (20.0 meV per formula unit) isn't counted as this route's barrier.", "r²SCAN": 19.6, "HSE06": 15.5}]}, {"quantity": "the barrier to uniform reversal across the cation planes, in meV per formula unit", "methods_and_checks": ["DFT, from structures that the learned potential PET-MAD proposed. Each semilocal functional has its own relaxations, and any other method is a single point on those of r²SCAN+rVV10. A film is a bulk cell, strained from its own composition's stress-free polar phase. A barrier is its top over the starting state, so it leaves out the larger climb from any lower structure on the way. Barriers have no measured values. The nearest checks against measurements follow, for r²SCAN+rVV10. The steepest slope of a uniform reversal's energy against its polarisation, on the route where it's least, against the coercive fields along c of (111) HfO2 films with Ce, Y or Zr: 7.7 times as large on 5 values (mark 50%). This missed our marks. Films switch by nuclei and moving walls."], "members": [{"member": "n = 0 (Zr32O64)", "r²SCAN+rVV10": 131.6, "r²SCAN": 145.5, "PBEsol": 137.2, "LDA": 133.0, "HSE06": 166.8, "RPA@r²SCAN": 146.4}, {"member": "n = 1 (Zr31MgO63)", "r²SCAN+rVV10": 127.2, "r²SCAN": 138.6, "PBEsol": 131.5, "LDA": 128.8, "HSE06": 157.5}, {"member": "n = 2 (Zr30Mg2O62)", "note": "The polar phase isn't kept in LDA. Its own record lists a doubt. The cell that is listed as the polar phase is strongly distorted, and lies 27% of the way to the tetragonal phase. On the route across the cation planes, in r²SCAN+rVV10, r²SCAN and PBEsol, an atom ends on another site than its own, as when it fills a vacancy. That hop is part of the route's energies and of the charge that it moves.", "r²SCAN": 143.5, "PBEsol": 133.7, "HSE06": 160.1}]}, {"quantity": "the barrier on the lowest free path found, in meV per formula unit", "methods_and_checks": ["DFT, from structures that the learned potential PET-MAD proposed. Each semilocal functional has its own relaxations, and any other method is a single point on those of r²SCAN+rVV10. A film is a bulk cell, strained from its own composition's stress-free polar phase. A barrier is its top over the starting state, so it leaves out the larger climb from any lower structure on the way. On a free path the rows of atoms needn't reverse in step, so its barrier depends on the cell's size. The main method is r²SCAN+rVV10. The other methods have only the saddle that is highest in the main one. Barriers have no measured values. The nearest checks against measurements follow, for r²SCAN+rVV10. The steepest slope of a uniform reversal's energy against its polarisation, on the route where it's least, against the coercive fields along c of (111) HfO2 films with Ce, Y or Zr: 7.7 times as large on 5 values (mark 50%). This missed our marks. Films switch by nuclei and moving walls."], "members": [{"member": "n = 0 (Zr32O64)", "r²SCAN+rVV10": 33.6, "r²SCAN": 34.6, "PBEsol": 30.7, "LDA": 32.9, "HSE06": 37.9}, {"member": "n = 1 (Zr31MgO63)", "note": "Its own record lists a doubt. In PET-MAD the free path passes through a structure 39 meV per formula unit below both polar states. The barrier that is given counts from the start, and the climb out of that structure is larger.", "r²SCAN+rVV10": 29.9, "r²SCAN": 30.5, "PBEsol": 27.7, "LDA": 30.1, "HSE06": 33.1}, {"member": "n = 2 (Zr30Mg2O62)", "note": "The polar phase isn't kept in LDA. Its rows are in step at its top. Its own record lists a doubt. The cell that is listed as the polar phase is strongly distorted, and lies 27% of the way to the tetragonal phase.", "r²SCAN": 13.1, "PBEsol": 12.2, "HSE06": 12.7}]}, {"quantity": "the polarisation that reverses by the tetragonal structure, in μC/cm²", "methods_and_checks": ["DFT, from structures that the learned potential PET-MAD proposed. Each semilocal functional has its own relaxations, and any other method is a single point on those of r²SCAN+rVV10. A film is a bulk cell, strained from its own composition's stress-free polar phase. The nearest checks against measurements follow, for r²SCAN+rVV10. The polarisation by the tetragonal route, against spontaneous ones inferred from Y-doped HfO2 films: 12% off on 3 values (mark 20%). This met our marks. That polarisation, against √3 times the remanent one of (111) HfO2 films with Ce, Y or Zr: 2.1 times as large on 5 values (mark 20%); the changes are 46% off; 2 of 2 go the right way. This missed our marks. A remanent value counts only the part of a film that is polar and switches."], "members": [{"member": "n = 0 (Zr32O64)", "r²SCAN+rVV10": 53.7, "r²SCAN": 51.7, "PBEsol": 54.5, "LDA": 56.4}, {"member": "n = 1 (Zr31MgO63)", "r²SCAN+rVV10": 49.4, "r²SCAN": 47.5, "PBEsol": 50.1, "LDA": 51.7}, {"member": "n = 2 (Zr30Mg2O62)", "note": "The polar phase isn't kept in LDA. Its own record lists a doubt. The cell that is listed as the polar phase is strongly distorted, and lies 27% of the way to the tetragonal phase.", "r²SCAN": 42.2, "PBEsol": 44.5}]}, {"quantity": "the polarisation that reverses across the cation planes, in μC/cm²", "methods_and_checks": ["DFT, from structures that the learned potential PET-MAD proposed. Each semilocal functional has its own relaxations, and any other method is a single point on those of r²SCAN+rVV10. A film is a bulk cell, strained from its own composition's stress-free polar phase. The nearest checks against measurements follow, for r²SCAN+rVV10. The polarisation by the tetragonal route, against spontaneous ones inferred from Y-doped HfO2 films: 12% off on 3 values (mark 20%). This met our marks. That polarisation, against √3 times the remanent one of (111) HfO2 films with Ce, Y or Zr: 2.1 times as large on 5 values (mark 20%); the changes are 46% off; 2 of 2 go the right way. This missed our marks. A remanent value counts only the part of a film that is polar and switches."], "members": [{"member": "n = 0 (Zr32O64)", "r²SCAN+rVV10": 66.4, "r²SCAN": 67.8, "PBEsol": 66.2, "LDA": 66.1}, {"member": "n = 1 (Zr31MgO63)", "r²SCAN+rVV10": 65.6, "r²SCAN": 66.9, "PBEsol": 65.4, "LDA": 65.5}, {"member": "n = 2 (Zr30Mg2O62)", "note": "The polar phase isn't kept in LDA. Its own record lists a doubt. The cell that is listed as the polar phase is strongly distorted, and lies 27% of the way to the tetragonal phase. On the route across the cation planes, in r²SCAN+rVV10, r²SCAN and PBEsol, an atom ends on another site than its own, as when it fills a vacancy. That hop is part of the route's energies and of the charge that it moves.", "r²SCAN": 72.8, "PBEsol": 71.7}]}]}